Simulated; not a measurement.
{"formula": "Ca3Zn4P2", "space_group": "P-62m", "property": "relaxed structure and formation energy", "method": {"name": "r²SCAN", "program": "dft", "known_error": "On compounds other than oxides and halides in our tests, it missed measured formation enthalpies by 0.06 eV per atom and volumes by 1.6% on average. Its competing phases and elements may have used any of our builds. Put on one zero, their energies agreed within 0.13 meV per atom in nine of ten, but about one magnetic run in fifty ended in another state."}, "notes": ["A learned potential took the relaxation's first steps, and DFT finished it. No distortion of lower symmetry was looked for, except any that an order of spins or orbitals brings, so the crystal may be unstable against one.", "The hull is built from a list of measured and predicted phases of these elements, in the same method. Most of those were relaxed by a learned potential and then loosely by DFT, which in a few left the potential's cell as it was.", "The states at the Fermi level are averaged over about 0.1 eV.", "A label such as Zn1 counts that element's sites, in the structure's order.", "The formation energy is relative to fcc Ca, hcp Zn and black P (measured enthalpies usually start from red P or else from white P, which lies higher).", "Our list of phases has no other structure of this formula, so none was compared."], "structure": {"cell": {"a": 6.955, "c": 4.135}, "sites": [["Ca", "3f", 0.4269, 0, 0], ["Zn", "1a", 0, 0, 0], ["Zn", "3g", 0.7674, 0, 0.5], ["P", "2d", "1/3", "2/3", 0.5]], "relaxed_in": "r²SCAN", "before_relaxation": {"source": "a calculated one from the Open Quantum Materials Database", "space_group": "P-62m", "cell": {"a": 7.034, "c": 4.098}, "sites": [["Ca", "3f", 0.4228, 0, 0], ["Zn", "1a", 0, 0, 0], ["Zn", "3g", 0.7612, 0, 0.5], ["P", "2d", "1/3", "2/3", 0.5]]}}, "values": {"formation_energy_eV_per_atom": -0.727, "energy_above_hull_meV_per_atom": 73, "cohesive_energy_eV_per_atom": 2.83, "band_gap_eV": 0.0, "states_at_fermi_level_per_eV_per_atom": 0.15, "unenhanced_sommerfeld_coefficient_mJ_per_K2_per_mol_of_atoms": 0.36, "density_g_per_cm3": 4.25, "volume_Å3_per_atom": 19.24, "magnetic_order": "none", "dimensions_of_bonding": 3, "is_polar": false, "nearest_neighbours_Å": {"Zn–Zn": 2.62, "Zn–P": 2.74, "Ca–P": 2.93}, "neighbours": {"Ca": "4 P at 2.93 Å and 7 Zn (1 at 2.97, 2 at 3.14 and 4 at 3.30 Å)", "Zn1": "6 Zn at 2.62 Å and 3 Ca at 2.97 Å", "Zn2": "4 Zn (2 at 2.62 and 2 at 2.80 Å), 2 P at 2.74 Å and 6 Ca (2 at 3.14 and 4 at 3.30 Å)", "P": "3 Zn at 2.74 Å and 6 Ca at 2.93 Å"}, "shortest_distances_of_other_pairs_Å": {"Ca–Ca": 3.59}, "lowest_mixture_of_other_formulas": [{"formula": "Ca4Zn51", "space_group": "R-3", "share_of_atoms": 0.444, "formation_energy_eV_per_atom": -0.196, "structure_is_from": "the Materials Project"}, {"formula": "Ca3P2", "space_group": "C2/m", "share_of_atoms": 0.394, "formation_energy_eV_per_atom": -1.334, "structure_is_from": "OQMD"}, {"formula": "Ca2ZnP2", "space_group": "Cmc2_1", "share_of_atoms": 0.162, "formation_energy_eV_per_atom": -1.159, "structure_is_by_analogy": true}], "energy_above_that_mixture_meV_per_atom": 73}, "notes_on_the_results": {"notes": ["Through its 4 P, Ca shares edges with 6 Ca, and corners with 8 Ca (Ca–P–Ca 139°). That count leaves out Zn.", "The relaxed crystal is itself among the listed phases, one from OQMD.", "No lower state came from starting with parallel spins.", "Its electrons could fill whole bands, but these overlap the next by at least 0.98 eV."]}, "run_times": {"relaxation_and_ground_state": ["The learned potential PET-MAD, first guess at the structure, which DFT may not use (9 atoms): 13 s on 4 vCPUs (AMD EPYC).", "r²SCAN single point, 5 runs (9 atoms): from 7 s (225 k-points, light settings) to 14 s (225 k-points, spin-polarised, light settings) on 4 vCPUs (AMD EPYC), summing to 58 s.", "r²SCAN relaxation (9 atoms, 243 k-points, 5 steps): 17 s on 4 vCPUs (AMD EPYC).", "r²SCAN single point with band energies (9 atoms, 360 k-points, bands at 134 k-points): 12 s on 16 vCPUs (AMD EPYC).", "Together these used 9.1 vCPU-minutes."]}}